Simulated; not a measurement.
{"material": "amorphous ZrO₂ on Ge", "family": "amorphous oxides melted in DFT on cubic channels", "design": {"channel": "Ge", "host": "Zr", "guest": null, "share": 0.2, "nitrogen": 0}, "what": "one periodic stack of amorphous ZrO₂ and Ge(001), with two interfaces", "formula": "Zr41Ge88O98", "method": "A stack is periodic, with two abrupt interfaces on Ge(001), and has no native oxide, interlayer, hydrogen or fixed charge. The insulator has just enough extra anions to take the electrons of the faces' cut bonds. The insulator was first melted and quenched between the faces by the learned potential PET-MAD. It was melted again by Langevin dynamics in r²SCAN (420 eV, Γ point, steps of 3 fs, every mass set to 25 u), for 3.6 ps at 4500 K, and cooled over 8.1 ps. The channel was held as the potential had left it, and its outer three planes were freed below 1100 K. Then r²SCAN relaxed it for up to about eight steps at one k-point, with the channel's inner planes held, and lined up the two sides by the potentials at their atoms. The insulator's edges are medians over 6 cells of the glass alone, which PET-MAD quenched and r²SCAN relaxed. They are from PBE0 with 1/ε∞ of exact exchange, in one snapshot of PET-MAD's zero-point and 300 K vibrations. The channel's edges are HSE06's at r²SCAN's lattice, with the valence edge raised as spin–orbit coupling raises r²SCAN's. The code is our DFT code, but for the channel's lattice and spin–orbit shift and the glass's ε∞, which are VASP's.", "check_against_measurements": {"summary": "This method failed its check, on eight pairs whose measured values were already known, all by internal photoemission in one group. The insulator's conduction edge over the channel's valence edge was 0.46 eV off about its mean miss (root mean square), where 0.35 was asked. The same stacks gave about 0.6 without the DFT melt, and one value for every pair would give 0.22. The edge lay 0.4 eV too low on silicon, on average, with ZrO₂'s 0.9 eV too low, and 0.4 eV too high on Ge and GaAs. Barriers for holes weren't scored. The channel's gap, which the barrier for electrons subtracts, is unchecked, as are the density, the permittivity and the bonds.", "properties": {}}, "caveats": ["The channel's faces keep much of the shape that the potential gave them. In trials, about three quarters of silicon's bonds to the insulator outlasted the DFT melt, and a third of Ge's and GaAs's. A silica-rich glass may melt only in part, as half or more of a silica layer's bonds outlasted it too.", "A stack has a gap if r²SCAN gives it over 0.3 eV at its one k-point. The others are averaged in, and the mean is unsound if they are the majority.", "By our own rule, a cell is partly crystallised if its cations' strongest Bragg peak is over half a perfect crystal's. Glassy ones have 0.15 to 0.4 of it, and some lie between.", "The hybrid's gaps of these glasses can miss those of real films by about 2 eV either way. Silica's is 9.9 eV against a measured 8.9 (Afanas'ev and Stesmans, 2000)."], "this_stack": {"electron_barrier_ev": 1.982, "hole_barrier_ev": 2.847, "r2scan_gap_at_one_k_point_ev": 0.958}, "mean_of_all_stacks": {"electron_barrier_ev": 2.255, "hole_barrier_ev": 2.575, "percent_with_a_gap": 50.0}, "partly_crystallised": false, "strongest_bragg_peak_of_the_cations": 0.261, "mean_atom_of_the_channel_faces": {"bonds_to_insulator_anions": 2.0, "bonds_to_insulator_cations": 0.0, "bonds_along_the_face": 0.0, "share_with_under_four_bonds": 0.062}, "largest_force_left_ev_angstrom": 0.068, "without_the_dft_melt": {"electron_barrier_ev": 1.599, "hole_barrier_ev": 3.231}, "share_of_face_bonds_that_outlasted_the_dft_melt": 0.18, "share_of_insulator_bonds_that_outlasted_it": 0.15, "oxygen_oxygen_bonds": 0, "structure_from_learned_potential": {"lattice_angstrom": [[11.361, 0.0, 0.0], [0.0, 11.361, 0.0], [0.0, 0.0, 31.003]], "sites_fractional": [["Ge", 0.0489, 0.073, 0.4586], ["Ge", 0.2618, 0.2596, 0.4404], ["Ge", 0.0133, 0.4706, 0.4618], ["Ge", 0.279, 0.79, 0.4632], ["Ge", 0.4904, 0.9988, 0.4511], ["Ge", 0.7843, 0.2785, 0.4624], ["Ge", 0.4445, 0.4881, 0.4696], ["Ge", 0.7844, 0.7663, 0.4635], ["Ge", 0.1266, 0.3844, 0.4033], ["Ge", 0.3861, 0.1254, 0.4022], ["Ge", 0.1262, 0.8925, 0.4188], ["Ge", 0.3722, 0.6361, 0.4157], ["Ge", 0.6223, 0.3866, 0.423], ["Ge", 0.8841, 0.1415, 0.412], ["Ge", 0.6441, 0.8799, 0.415], ["Ge", 0.8887, 0.6188, 0.4193], ["Ge", 0.0027, 0.2547, 0.3629], ["Ge", 0.2483, 0.9985, 0.3655], ["Ge", 0.0038, 0.754, 0.3715], ["Ge", 0.2571, 0.5122, 0.3652], ["Ge", 0.5142, 0.2623, 0.3671], ["Ge", 0.7583, 0.0073, 0.3678], ["Ge", 0.5092, 0.7543, 0.3695], ["Ge", 0.7509, 0.5044, 0.3716], ["Ge", 0.125, 0.125, 0.3206], ["Ge", 0.375, 0.375, 0.3206], ["Ge", 0.125, 0.625, 0.3206], ["Ge", 0.375, 0.875, 0.3206], ["Ge", 0.625, 0.125, 0.3206], ["Ge", 0.875, 0.375, 0.3206], ["Ge", 0.625, 0.625, 0.3206], ["Ge", 0.875, 0.875, 0.3206], ["Ge", 0.0, 0.0, 0.2748], ["Ge", 0.25, 0.25, 0.2748], ["Ge", 0.0, 0.5, 0.2748], ["Ge", 0.25, 0.75, 0.2748], ["Ge", 0.5, 0.0, 0.2748], ["Ge", 0.75, 0.25, 0.2748], ["Ge", 0.5, 0.5, 0.2748], ["Ge", 0.75, 0.75, 0.2748], ["Ge", 0.125, 0.375, 0.229], ["Ge", 0.375, 0.125, 0.229], ["Ge", 0.125, 0.875, 0.229], ["Ge", 0.375, 0.625, 0.229], ["Ge", 0.625, 0.375, 0.229], ["Ge", 0.875, 0.125, 0.229], ["Ge", 0.625, 0.875, 0.229], ["Ge", 0.875, 0.625, 0.229], ["Ge", 0.0, 0.25, 0.1832], ["Ge", 0.25, 0.0, 0.1832], ["Ge", 0.0, 0.75, 0.1832], ["Ge", 0.25, 0.5, 0.1832], ["Ge", 0.5, 0.25, 0.1832], ["Ge", 0.75, 0.0, 0.1832], ["Ge", 0.5, 0.75, 0.1832], ["Ge", 0.75, 0.5, 0.1832], ["Ge", 0.125, 0.125, 0.1374], ["Ge", 0.375, 0.375, 0.1374], ["Ge", 0.125, 0.625, 0.1374], ["Ge", 0.375, 0.875, 0.1374], ["Ge", 0.625, 0.125, 0.1374], ["Ge", 0.875, 0.375, 0.1374], ["Ge", 0.625, 0.625, 0.1374], ["Ge", 0.875, 0.875, 0.1374], ["Ge", 0.007, 0.9947, 0.0888], ["Ge", 0.2527, 0.2456, 0.0894], ["Ge", 0.0005, 0.5013, 0.0911], ["Ge", 0.2507, 0.7499, 0.0877], ["Ge", 0.5074, 0.989, 0.0928], ["Ge", 0.7533, 0.2526, 0.0919], ["Ge", 0.4995, 0.5025, 0.0887], ["Ge", 0.7586, 0.7409, 0.0886], ["Ge", 0.131, 0.3831, 0.0459], ["Ge", 0.3781, 0.1043, 0.0471], ["Ge", 0.1253, 0.8688, 0.0364], ["Ge", 0.3844, 0.6335, 0.0405], ["Ge", 0.6326, 0.3775, 0.0445], ["Ge", 0.8854, 0.1317, 0.0481], ["Ge", 0.6271, 0.863, 0.0447], ["Ge", 0.8735, 0.6038, 0.0387], ["Ge", 0.9965, 0.27, 0.0], ["Ge", 0.2883, 0.9642, 0.992], ["Ge", 0.0179, 0.7127, 0.9889], ["Ge", 0.2394, 0.5192, 0.9967], ["Ge", 0.5257, 0.217, 0.0084], ["Ge", 0.744, 0.0182, 0.0075], ["Ge", 0.5001, 0.7599, 0.9847], ["Ge", 0.7686, 0.448, 0.983], ["O", 0.3597, 0.8344, 0.9725], ["O", 0.5192, 0.702, 0.593], ["Zr", 0.6695, 0.8393, 0.7055], ["Zr", 0.6308, 0.5472, 0.9067], ["O", 0.7555, 0.0149, 0.7016], ["Zr", 0.4779, 0.0885, 0.8135], ["Zr", 0.6359, 0.0962, 0.5413], ["O", 0.6147, 0.3207, 0.7577], ["O", 0.9822, 0.4423, 0.8935], ["Zr", 0.8491, 0.9593, 0.6416], ["Zr", 0.9049, 0.6649, 0.636], ["Zr", 0.2621, 0.5245, 0.7626], ["O", 0.8088, 0.1517, 0.7714], ["Zr", 0.2525, 0.4102, 0.5402], ["O", 0.7472, 0.6453, 0.5948], ["Zr", 0.9339, 0.9278, 0.5404], ["Zr", 0.2575, 0.271, 0.829], ["O", 0.2425, 0.339, 0.7523], ["O", 0.0865, 0.2389, 0.9532], ["O", 0.6203, 0.1954, 0.5941], ["O", 0.7949, 0.2947, 0.6901], ["O", 0.9541, 0.6248, 0.7063], ["O", 0.4301, 0.9539, 0.8692], ["O", 0.3827, 0.6637, 0.7795], ["O", 0.8942, 0.3317, 0.5947], ["O", 0.872, 0.8202, 0.5919], ["Zr", 0.6864, 0.3891, 0.8152], ["O", 0.4487, 0.2507, 0.9585], ["O", 0.9821, 0.9535, 0.6854], ["O", 0.4171, 0.9207, 0.7844], ["Zr", 0.7742, 0.1065, 0.8458], ["Zr", 0.8829, 0.4606, 0.711], ["O", 0.6575, 0.3883, 0.9402], ["O", 0.7657, 0.9707, 0.5457], ["O", 0.3946, 0.8915, 0.4731], ["O", 0.9972, 0.0683, 0.5121], ["O", 0.8747, 0.9753, 0.8145], ["Zr", 0.4261, 0.291, 0.7322], ["Zr", 0.912, 0.9908, 0.748], ["O", 0.583, 0.8666, 0.9531], ["O", 0.6299, 0.5416, 0.7911], ["O", 0.1991, 0.3557, 0.8867], ["O", 0.546, 0.2388, 0.682], ["O", 0.7724, 0.9032, 0.882], ["O", 0.5914, 0.7714, 0.8566], ["O", 0.6036, 0.7765, 0.7659], ["Zr", 0.2354, 0.5392, 0.8856], ["O", 0.3089, 0.8399, 0.6079], ["O", 0.8992, 0.7359, 0.8403], ["O", 0.4011, 0.5489, 0.521], ["O", 0.6471, 0.1022, 0.9005], ["O", 0.5222, 0.0994, 0.7493], ["Zr", 0.4169, 0.7751, 0.8309], ["O", 0.0668, 0.7685, 0.6493], ["O", 0.3843, 0.324, 0.5687], ["O", 0.2639, 0.5466, 0.5913], ["O", 0.8502, 0.1307, 0.6253], ["Zr", 0.9132, 0.5994, 0.8905], ["Zr", 0.5345, 0.6141, 0.7495], ["O", 0.6407, 0.1262, 0.9867], ["O", 0.1669, 0.171, 0.4723], ["O", 0.1659, 0.1545, 0.882], ["O", 0.2865, 0.4442, 0.9489], ["O", 0.7889, 0.5681, 0.9432], ["O", 0.0295, 0.5428, 0.626], ["O", 0.8459, 0.2815, 0.8409], ["Zr", 0.0756, 0.7795, 0.8251], ["O", 0.8317, 0.4211, 0.7707], ["O", 0.9002, 0.3732, 0.4804], ["O", 0.8017, 0.8461, 0.7535], ["O", 0.4093, 0.0879, 0.6224], ["O", 0.2019, 0.5814, 0.6987], ["Zr", 0.3492, 0.6901, 0.5672], ["Zr", 0.6821, 0.8053, 0.5696], ["O", 0.9572, 0.7522, 0.9362], ["O", 0.0233, 0.3679, 0.7301], ["O", 0.9143, 0.8334, 0.4865], ["Zr", 0.6761, 0.1833, 0.7233], ["O", 0.133, 0.6125, 0.9681], ["O", 0.2465, 0.8363, 0.8361], ["O", 0.0397, 0.858, 0.7649], ["O", 0.8099, 0.7839, 0.6724], ["O", 0.2654, 0.4676, 0.8245], ["O", 0.3362, 0.3627, 0.4777], ["Zr", 0.5613, 0.262, 0.9029], ["O", 0.1407, 0.2987, 0.5687], ["O", 0.2884, 0.0866, 0.8191], ["O", 0.0761, 0.9146, 0.8769], ["O", 0.0809, 0.3261, 0.6543], ["O", 0.2266, 0.8824, 0.7018], ["O", 0.6608, 0.9023, 0.6314], ["O", 0.7886, 0.5151, 0.6578], ["Zr", 0.1516, 0.2277, 0.705], ["O", 0.5953, 0.6628, 0.6889], ["O", 0.1196, 0.4859, 0.5022], ["Zr", 0.9211, 0.9307, 0.9123], ["O", 0.5901, 0.4101, 0.6218], ["O", 0.0968, 0.638, 0.8684], ["Zr", 0.1787, 0.4786, 0.6461], ["O", 0.3204, 0.3377, 0.6643], ["Zr", 0.0921, 0.738, 0.7175], ["O", 0.5616, 0.4189, 0.8677], ["O", 0.0728, 0.2764, 0.8225], ["Zr", 0.4486, 0.2648, 0.6228], ["O", 0.423, 0.4755, 0.7329], ["Zr", 0.6259, 0.5761, 0.6322], ["Zr", 0.37, 0.9737, 0.7273], ["O", 0.5367, 0.6389, 0.9499], ["Zr", 0.469, 0.9298, 0.6201], ["O", 0.64, 0.9879, 0.8225], ["Zr", 0.7533, 0.2957, 0.6253], ["O", 0.8455, 0.9705, 0.9674], ["O", 0.8829, 0.3455, 0.9707], ["O", 0.7635, 0.5405, 0.8614], ["O", 0.0257, 0.9888, 0.5959], ["O", 0.2566, 0.7517, 0.5181], ["Zr", 0.5946, 0.9274, 0.8963], ["O", 0.9123, 0.1101, 0.8922], ["O", 0.1384, 0.1119, 0.6526], ["O", 0.4156, 0.2585, 0.7969], ["O", 0.3668, 0.6471, 0.8736], ["O", 0.4914, 0.9043, 0.6881], ["O", 0.3092, 0.1398, 0.7186], ["Zr", 0.2702, 0.2452, 0.9326], ["Zr", 0.0275, 0.2145, 0.6059], ["Zr", 0.7441, 0.8303, 0.8151], ["O", 0.6968, 0.7425, 0.5096], ["O", 0.1378, 0.6568, 0.776], ["O", 0.6214, 0.2187, 0.8357], ["Zr", 0.2432, 0.9934, 0.8735], ["O", 0.5244, 0.0972, 0.4927], ["O", 0.7416, 0.2065, 0.5095], ["O", 0.3919, 0.2237, 0.8807], ["O", 0.0331, 0.1397, 0.7441], ["Zr", 0.1437, 0.9302, 0.643], ["Zr", 0.9447, 0.2747, 0.7795], ["O", 0.2728, 0.0482, 0.9423], ["O", 0.5441, 0.9314, 0.5606], ["Zr", 0.0104, 0.2698, 0.8868]]}, "structure_after_r2scan_melt": {"lattice_angstrom": [[11.361, 0.0, 0.0], [0.0, 11.361, 0.0], [0.0, 0.0, 31.003]], "sites_fractional": [["Ge", 0.0274, 0.049, 0.4591], ["Ge", 0.2395, 0.2417, 0.4541], ["Ge", 0.981, 0.4654, 0.454], ["Ge", 0.2963, 0.7342, 0.4697], ["Ge", 0.4688, 0.976, 0.4561], ["Ge", 0.7742, 0.2538, 0.4683], ["Ge", 0.4343, 0.4315, 0.4736], ["Ge", 0.7541, 0.7515, 0.4645], ["Ge", 0.1245, 0.3719, 0.4078], ["Ge", 0.3743, 0.1228, 0.4111], ["Ge", 0.1067, 0.8797, 0.4181], ["Ge", 0.3928, 0.5968, 0.4175], ["Ge", 0.6105, 0.369, 0.4258], ["Ge", 0.8782, 0.1343, 0.4125], ["Ge", 0.634, 0.8796, 0.4173], ["Ge", 0.8632, 0.6136, 0.415], ["Ge", 0.0, 0.2507, 0.364], ["Ge", 0.2451, 0.9964, 0.3686], ["Ge", 0.993, 0.748, 0.3694], ["Ge", 0.2495, 0.5005, 0.366], ["Ge", 0.5027, 0.2516, 0.3686], ["Ge", 0.7513, 0.0032, 0.3685], ["Ge", 0.5028, 0.752, 0.3704], ["Ge", 0.7368, 0.4903, 0.37], ["Ge", 0.125, 0.125, 0.3206], ["Ge", 0.375, 0.375, 0.3206], ["Ge", 0.125, 0.625, 0.3206], ["Ge", 0.375, 0.875, 0.3206], ["Ge", 0.625, 0.125, 0.3206], ["Ge", 0.875, 0.375, 0.3206], ["Ge", 0.625, 0.625, 0.3206], ["Ge", 0.875, 0.875, 0.3206], ["Ge", 0.0, 0.0, 0.2748], ["Ge", 0.25, 0.25, 0.2748], ["Ge", 0.0, 0.5, 0.2748], ["Ge", 0.25, 0.75, 0.2748], ["Ge", 0.5, 0.0, 0.2748], ["Ge", 0.75, 0.25, 0.2748], ["Ge", 0.5, 0.5, 0.2748], ["Ge", 0.75, 0.75, 0.2748], ["Ge", 0.125, 0.375, 0.229], ["Ge", 0.375, 0.125, 0.229], ["Ge", 0.125, 0.875, 0.229], ["Ge", 0.375, 0.625, 0.229], ["Ge", 0.625, 0.375, 0.229], ["Ge", 0.875, 0.125, 0.229], ["Ge", 0.625, 0.875, 0.229], ["Ge", 0.875, 0.625, 0.229], ["Ge", 0.0, 0.25, 0.1832], ["Ge", 0.25, 0.0, 0.1832], ["Ge", 0.0, 0.75, 0.1832], ["Ge", 0.25, 0.5, 0.1832], ["Ge", 0.5, 0.25, 0.1832], ["Ge", 0.75, 0.0, 0.1832], ["Ge", 0.5, 0.75, 0.1832], ["Ge", 0.75, 0.5, 0.1832], ["Ge", 0.125, 0.125, 0.1374], ["Ge", 0.375, 0.375, 0.1374], ["Ge", 0.125, 0.625, 0.1374], ["Ge", 0.375, 0.875, 0.1374], ["Ge", 0.625, 0.125, 0.1374], ["Ge", 0.875, 0.375, 0.1374], ["Ge", 0.625, 0.625, 0.1374], ["Ge", 0.875, 0.875, 0.1374], ["Ge", 0.002, 0.9987, 0.0873], ["Ge", 0.2507, 0.2506, 0.0913], ["Ge", 0.9994, 0.5018, 0.0925], ["Ge", 0.2498, 0.7492, 0.0902], ["Ge", 0.5065, 0.9963, 0.0925], ["Ge", 0.7554, 0.2537, 0.0901], ["Ge", 0.5028, 0.4985, 0.0893], ["Ge", 0.7561, 0.7474, 0.0909], ["Ge", 0.126, 0.3821, 0.0467], ["Ge", 0.3814, 0.1215, 0.0504], ["Ge", 0.1353, 0.8811, 0.0372], ["Ge", 0.3785, 0.6289, 0.0426], ["Ge", 0.6468, 0.3881, 0.0429], ["Ge", 0.8779, 0.1334, 0.0392], ["Ge", 0.6324, 0.8727, 0.0458], ["Ge", 0.8896, 0.6287, 0.044], ["Ge", 0.9924, 0.2823, 0.9967], ["Ge", 0.2938, 0.9896, 0.9963], ["Ge", 0.0318, 0.7257, 0.9951], ["Ge", 0.2356, 0.5128, 0.9983], ["Ge", 0.5261, 0.2334, 0.0097], ["Ge", 0.7262, 0.0222, 0.9997], ["Ge", 0.4969, 0.7663, 0.998], ["Ge", 0.7921, 0.4937, 0.9915], ["O", 0.2232, 0.6006, 0.8193], ["O", 0.1794, 0.0229, 0.6617], ["Zr", 0.3696, 0.4757, 0.6686], ["Zr", 0.4668, 0.4348, 0.9206], ["O", 0.1968, 0.322, 0.7762], ["Zr", 0.4744, 0.0287, 0.9232], ["Zr", 0.3308, 0.0058, 0.5531], ["O", 0.7813, 0.6257, 0.6761], ["O", 0.8826, 0.375, 0.9708], ["Zr", 0.7258, 0.8005, 0.695], ["Zr", 0.1937, 0.1903, 0.6371], ["Zr", 0.2402, 0.6951, 0.8817], ["O", 0.0417, 0.6772, 0.5667], ["Zr", 0.0389, 0.8296, 0.5311], ["O", 0.5378, 0.2382, 0.5668], ["Zr", 0.7547, 0.8181, 0.5569], ["Zr", 0.2108, 0.3009, 0.9098], ["O", 0.0591, 0.2923, 0.6542], ["O", 0.1753, 0.8327, 0.8402], ["O", 0.2255, 0.2154, 0.7038], ["O", 0.321, 0.3197, 0.6331], ["O", 0.3297, 0.7065, 0.5244], ["O", 0.1889, 0.162, 0.871], ["O", 0.5011, 0.6181, 0.786], ["O", 0.6194, 0.8953, 0.812], ["O", 0.8694, 0.8051, 0.5016], ["Zr", 0.8367, 0.3144, 0.7691], ["O", 0.2316, 0.8286, 0.92], ["O", 0.1663, 0.7505, 0.7513], ["O", 0.6575, 0.7396, 0.5099], ["Zr", 0.7628, 0.8036, 0.8125], ["Zr", 0.1833, 0.6804, 0.6917], ["O", 0.844, 0.1687, 0.8979], ["O", 0.4331, 0.3667, 0.7141], ["O", 0.3461, 0.8769, 0.4574], ["O", 0.1311, 0.1558, 0.4824], ["O", 0.7519, 0.7191, 0.7525], ["Zr", 0.0972, 0.3476, 0.718], ["Zr", 0.6439, 0.5574, 0.6308], ["O", 0.4732, 0.3125, 0.966], ["O", 0.5593, 0.1301, 0.8835], ["O", 0.4029, 0.5956, 0.8956], ["O", 0.7343, 0.9663, 0.7194], ["O", 0.55, 0.6906, 0.9524], ["O", 0.5538, 0.8879, 0.9025], ["O", 0.9337, 0.0645, 0.6742], ["Zr", 0.0577, 0.5184, 0.8295], ["O", 0.0602, 0.0936, 0.5956], ["O", 0.3629, 0.9993, 0.8713], ["O", 0.8944, 0.3563, 0.4802], ["O", 0.2831, 0.4454, 0.9491], ["O", 0.8934, 0.4931, 0.8649], ["Zr", 0.0522, 0.8469, 0.7924], ["O", 0.3012, 0.8406, 0.6892], ["O", 0.1854, 0.9132, 0.5458], ["O", 0.9698, 0.5108, 0.6164], ["O", 0.4623, 0.4774, 0.5279], ["Zr", 0.5399, 0.7208, 0.8863], ["Zr", 0.544, 0.2653, 0.8433], ["O", 0.0595, 0.6404, 0.8791], ["O", 0.978, 0.0135, 0.5129], ["O", 0.0518, 0.0209, 0.8306], ["O", 0.988, 0.2043, 0.752], ["O", 0.4195, 0.8992, 0.9793], ["O", 0.8703, 0.8418, 0.6621], ["O", 0.0754, 0.9617, 0.7399], ["Zr", 0.8943, 0.3592, 0.6358], ["O", 0.3641, 0.8842, 0.7701], ["O", 0.8423, 0.2025, 0.6015], ["O", 0.7124, 0.2939, 0.8225], ["O", 0.7256, 0.4106, 0.6239], ["O", 0.5467, 0.5543, 0.6852], ["Zr", 0.9366, 0.6876, 0.6313], ["Zr", 0.3893, 0.3264, 0.5714], ["O", 0.3406, 0.6117, 0.7232], ["O", 0.7328, 0.464, 0.756], ["O", 0.6873, 0.9749, 0.5715], ["Zr", 0.3591, 0.2396, 0.7575], ["O", 0.0428, 0.9938, 0.9245], ["O", 0.0884, 0.2601, 0.9527], ["O", 0.0184, 0.3319, 0.5638], ["O", 0.3971, 0.9293, 0.6031], ["O", 0.4736, 0.3651, 0.7937], ["O", 0.9297, 0.8684, 0.583], ["Zr", 0.4536, 0.96, 0.8178], ["O", 0.9009, 0.3893, 0.7014], ["O", 0.0021, 0.6365, 0.6956], ["O", 0.7037, 0.6859, 0.8621], ["O", 0.7796, 0.187, 0.5208], ["O", 0.7456, 0.1827, 0.7385], ["O", 0.1398, 0.7803, 0.4673], ["O", 0.9577, 0.6813, 0.7934], ["Zr", 0.6756, 0.1473, 0.583], ["O", 0.1882, 0.4807, 0.6883], ["O", 0.0651, 0.5162, 0.4987], ["Zr", 0.8763, 0.6599, 0.8982], ["O", 0.3245, 0.3163, 0.4964], ["O", 0.1302, 0.3861, 0.8646], ["Zr", 0.6097, 0.0883, 0.7055], ["O", 0.7688, 0.6846, 0.5983], ["Zr", 0.3361, 0.6982, 0.7813], ["O", 0.3872, 0.3264, 0.8816], ["O", 0.2479, 0.1018, 0.7782], ["Zr", 0.9012, 0.0479, 0.7348], ["O", 0.6349, 0.1339, 0.6478], ["Zr", 0.4254, 0.8057, 0.6457], ["Zr", 0.2568, 0.9955, 0.7231], ["O", 0.9469, 0.7451, 0.9478], ["Zr", 0.0199, 0.9555, 0.6377], ["O", 0.8726, 0.839, 0.8663], ["Zr", 0.9572, 0.1762, 0.5516], ["O", 0.8812, 0.9159, 0.7816], ["O", 0.7773, 0.5619, 0.9404], ["O", 0.6236, 0.3817, 0.8912], ["O", 0.5269, 0.694, 0.6018], ["O", 0.2569, 0.4777, 0.5707], ["Zr", 0.1006, 0.1903, 0.8152], ["O", 0.9355, 0.2801, 0.8266], ["O", 0.321, 0.6462, 0.6362], ["O", 0.2982, 0.0675, 0.947], ["O", 0.1375, 0.6195, 0.9764], ["O", 0.0923, 0.7865, 0.6462], ["O", 0.567, 0.8596, 0.6777], ["Zr", 0.8862, 0.9973, 0.903], ["Zr", 0.393, 0.6045, 0.5705], ["Zr", 0.5481, 0.488, 0.7507], ["O", 0.2912, 0.1639, 0.5759], ["O", 0.4804, 0.1341, 0.7989], ["O", 0.4036, 0.7709, 0.8451], ["Zr", 0.1823, 0.9754, 0.8842], ["O", 0.4776, 0.4679, 0.6097], ["O", 0.4625, 0.0234, 0.5105], ["O", 0.7835, 0.961, 0.9521], ["O", 0.9832, 0.4565, 0.7705], ["Zr", 0.0843, 0.5017, 0.5614], ["Zr", 0.8757, 0.5816, 0.7369], ["O", 0.5929, 0.102, 0.9797], ["O", 0.4303, 0.0948, 0.7154], ["Zr", 0.8121, 0.3297, 0.8761]]}, "structure_after_r2scan": {"lattice_angstrom": [[11.361, 0.0, 0.0], [0.0, 11.361, 0.0], [0.0, 0.0, 31.003]], "sites_fractional": [["Ge", 0.0099, 0.0417, 0.4571], ["Ge", 0.2285, 0.2421, 0.4601], ["Ge", 0.9758, 0.47, 0.4529], ["Ge", 0.2919, 0.7481, 0.4703], ["Ge", 0.4703, 0.9893, 0.4609], ["Ge", 0.7654, 0.2614, 0.4643], ["Ge", 0.4218, 0.4379, 0.4669], ["Ge", 0.7462, 0.7458, 0.4614], ["Ge", 0.1266, 0.376, 0.4102], ["Ge", 0.3667, 0.1271, 0.4137], ["Ge", 0.1019, 0.879, 0.4165], ["Ge", 0.3915, 0.617, 0.4172], ["Ge", 0.6079, 0.3802, 0.4237], ["Ge", 0.8673, 0.1365, 0.4107], ["Ge", 0.626, 0.8811, 0.417], ["Ge", 0.8591, 0.6141, 0.4132], ["Ge", 0.0014, 0.2514, 0.3649], ["Ge", 0.2464, 0.9942, 0.3686], ["Ge", 0.9897, 0.7441, 0.3686], ["Ge", 0.254, 0.507, 0.3676], ["Ge", 0.5009, 0.2511, 0.3695], ["Ge", 0.7484, 0.0009, 0.3672], ["Ge", 0.5022, 0.7521, 0.3686], ["Ge", 0.737, 0.4878, 0.368], ["Ge", 0.125, 0.125, 0.3206], ["Ge", 0.375, 0.375, 0.3206], ["Ge", 0.125, 0.625, 0.3206], ["Ge", 0.375, 0.875, 0.3206], ["Ge", 0.625, 0.125, 0.3206], ["Ge", 0.875, 0.375, 0.3206], ["Ge", 0.625, 0.625, 0.3206], ["Ge", 0.875, 0.875, 0.3206], ["Ge", 0.0, 0.0, 0.2748], ["Ge", 0.25, 0.25, 0.2748], ["Ge", 0.0, 0.5, 0.2748], ["Ge", 0.25, 0.75, 0.2748], ["Ge", 0.5, 0.0, 0.2748], ["Ge", 0.75, 0.25, 0.2748], ["Ge", 0.5, 0.5, 0.2748], ["Ge", 0.75, 0.75, 0.2748], ["Ge", 0.125, 0.375, 0.229], ["Ge", 0.375, 0.125, 0.229], ["Ge", 0.125, 0.875, 0.229], ["Ge", 0.375, 0.625, 0.229], ["Ge", 0.625, 0.375, 0.229], ["Ge", 0.875, 0.125, 0.229], ["Ge", 0.625, 0.875, 0.229], ["Ge", 0.875, 0.625, 0.229], ["Ge", 0.0, 0.25, 0.1832], ["Ge", 0.25, 0.0, 0.1832], ["Ge", 0.0, 0.75, 0.1832], ["Ge", 0.25, 0.5, 0.1832], ["Ge", 0.5, 0.25, 0.1832], ["Ge", 0.75, 0.0, 0.1832], ["Ge", 0.5, 0.75, 0.1832], ["Ge", 0.75, 0.5, 0.1832], ["Ge", 0.125, 0.125, 0.1374], ["Ge", 0.375, 0.375, 0.1374], ["Ge", 0.125, 0.625, 0.1374], ["Ge", 0.375, 0.875, 0.1374], ["Ge", 0.625, 0.125, 0.1374], ["Ge", 0.875, 0.375, 0.1374], ["Ge", 0.625, 0.625, 0.1374], ["Ge", 0.875, 0.875, 0.1374], ["Ge", 0.0008, 0.9982, 0.0864], ["Ge", 0.2496, 0.2501, 0.0916], ["Ge", 0.0014, 0.4994, 0.0929], ["Ge", 0.2489, 0.7501, 0.0884], ["Ge", 0.5037, 0.9952, 0.0915], ["Ge", 0.7574, 0.2496, 0.0907], ["Ge", 0.5029, 0.499, 0.0884], ["Ge", 0.7543, 0.7477, 0.0897], ["Ge", 0.1231, 0.3761, 0.0467], ["Ge", 0.3775, 0.1244, 0.0481], ["Ge", 0.1287, 0.8735, 0.0364], ["Ge", 0.3731, 0.6229, 0.0411], ["Ge", 0.6454, 0.3819, 0.0435], ["Ge", 0.8735, 0.1269, 0.0394], ["Ge", 0.629, 0.8712, 0.043], ["Ge", 0.8861, 0.6234, 0.0449], ["Ge", 0.9886, 0.275, 0.9976], ["Ge", 0.2846, 0.9893, 0.9961], ["Ge", 0.0225, 0.7193, 0.9936], ["Ge", 0.2279, 0.5082, 0.9968], ["Ge", 0.5265, 0.233, 0.0078], ["Ge", 0.7211, 0.0198, 0.9949], ["Ge", 0.489, 0.7627, 0.9967], ["Ge", 0.7894, 0.4904, 0.9927], ["O", 0.2027, 0.5947, 0.8183], ["O", 0.1635, 0.0107, 0.6608], ["Zr", 0.3494, 0.4659, 0.6654], ["Zr", 0.4525, 0.431, 0.9173], ["O", 0.1757, 0.3145, 0.7749], ["Zr", 0.4616, 0.0232, 0.9205], ["Zr", 0.3242, 0.9903, 0.5487], ["O", 0.7598, 0.6156, 0.6739], ["O", 0.8801, 0.3707, 0.9746], ["Zr", 0.7059, 0.7916, 0.6917], ["Zr", 0.1801, 0.1757, 0.6355], ["Zr", 0.2222, 0.691, 0.8794], ["O", 0.0275, 0.669, 0.5671], ["Zr", 0.0303, 0.8179, 0.5299], ["O", 0.5255, 0.2397, 0.5653], ["Zr", 0.7441, 0.8089, 0.5542], ["Zr", 0.1944, 0.296, 0.9078], ["O", 0.0437, 0.2781, 0.6525], ["O", 0.1545, 0.8311, 0.8388], ["O", 0.2096, 0.2085, 0.7026], ["O", 0.2976, 0.3157, 0.6303], ["O", 0.3072, 0.6978, 0.5233], ["O", 0.1724, 0.1588, 0.8676], ["O", 0.4822, 0.6113, 0.7842], ["O", 0.5997, 0.881, 0.8103], ["O", 0.8629, 0.7915, 0.4988], ["Zr", 0.8149, 0.3033, 0.7636], ["O", 0.222, 0.8244, 0.9178], ["O", 0.1454, 0.7402, 0.7514], ["O", 0.6491, 0.7303, 0.506], ["Zr", 0.7469, 0.7904, 0.8103], ["Zr", 0.1658, 0.6726, 0.691], ["O", 0.8365, 0.1726, 0.8925], ["O", 0.4128, 0.3599, 0.7122], ["O", 0.343, 0.8972, 0.4769], ["O", 0.1049, 0.1536, 0.4806], ["O", 0.7326, 0.7112, 0.7495], ["Zr", 0.0765, 0.3412, 0.7152], ["Zr", 0.6272, 0.549, 0.6287], ["O", 0.4751, 0.3273, 0.9677], ["O", 0.5496, 0.1263, 0.8824], ["O", 0.3867, 0.5899, 0.8947], ["O", 0.7183, 0.9521, 0.7189], ["O", 0.5351, 0.6879, 0.9501], ["O", 0.5366, 0.8823, 0.8988], ["O", 0.9142, 0.0515, 0.6726], ["Zr", 0.0354, 0.5099, 0.8277], ["O", 0.0427, 0.0868, 0.5941], ["O", 0.3477, 0.9979, 0.8689], ["O", 0.8825, 0.3617, 0.4775], ["O", 0.2697, 0.4333, 0.9482], ["O", 0.8739, 0.4924, 0.8628], ["Zr", 0.028, 0.8363, 0.7923], ["O", 0.2827, 0.8289, 0.6875], ["O", 0.169, 0.9078, 0.5455], ["O", 0.9532, 0.4999, 0.6148], ["O", 0.4453, 0.4737, 0.5237], ["Zr", 0.5232, 0.7158, 0.8839], ["Zr", 0.5234, 0.2565, 0.8403], ["O", 0.0433, 0.6352, 0.8778], ["O", 0.9606, 0.0031, 0.5098], ["O", 0.0206, 0.0177, 0.8348], ["O", 0.9682, 0.1927, 0.7506], ["O", 0.4116, 0.8978, 0.9792], ["O", 0.8519, 0.8303, 0.6604], ["O", 0.055, 0.9527, 0.7406], ["Zr", 0.8801, 0.3442, 0.632], ["O", 0.3438, 0.8765, 0.7679], ["O", 0.8248, 0.191, 0.5964], ["O", 0.6949, 0.2807, 0.8169], ["O", 0.7167, 0.4052, 0.6204], ["O", 0.5287, 0.5464, 0.684], ["Zr", 0.9211, 0.6771, 0.6297], ["Zr", 0.3716, 0.3146, 0.568], ["O", 0.3217, 0.6039, 0.7222], ["O", 0.7105, 0.4559, 0.7528], ["O", 0.6766, 0.9624, 0.5676], ["Zr", 0.3384, 0.2311, 0.7551], ["O", 0.0304, 0.9914, 0.9236], ["O", 0.0793, 0.2497, 0.9529], ["O", 0.004, 0.3227, 0.5632], ["O", 0.3839, 0.9036, 0.5977], ["O", 0.4527, 0.3539, 0.7901], ["O", 0.9163, 0.8609, 0.5804], ["Zr", 0.4364, 0.9486, 0.8159], ["O", 0.8831, 0.3753, 0.6984], ["O", 0.9823, 0.6266, 0.6936], ["O", 0.6894, 0.6795, 0.8616], ["O", 0.7673, 0.1847, 0.5155], ["O", 0.7294, 0.1689, 0.7338], ["O", 0.1347, 0.7836, 0.4648], ["O", 0.9281, 0.6756, 0.7925], ["Zr", 0.6585, 0.1352, 0.5775], ["O", 0.1685, 0.4752, 0.687], ["O", 0.0527, 0.522, 0.498], ["Zr", 0.864, 0.6568, 0.8976], ["O", 0.2876, 0.2843, 0.51], ["O", 0.1108, 0.3871, 0.865], ["Zr", 0.5873, 0.0626, 0.699], ["O", 0.7542, 0.6737, 0.5955], ["Zr", 0.3171, 0.6905, 0.7798], ["O", 0.3729, 0.3143, 0.881], ["O", 0.2215, 0.0917, 0.7779], ["Zr", 0.8808, 0.0369, 0.733], ["O", 0.6132, 0.1134, 0.6419], ["Zr", 0.4086, 0.7935, 0.6441], ["Zr", 0.235, 0.9832, 0.7226], ["O", 0.9345, 0.7427, 0.9484], ["Zr", 0.0024, 0.9442, 0.6351], ["O", 0.8592, 0.8304, 0.8647], ["Zr", 0.9461, 0.1647, 0.548], ["O", 0.8613, 0.9098, 0.7826], ["O", 0.7691, 0.5578, 0.9424], ["O", 0.6038, 0.3825, 0.8853], ["O", 0.5137, 0.6853, 0.6012], ["O", 0.2396, 0.478, 0.5709], ["Zr", 0.0816, 0.1832, 0.8112], ["O", 0.9202, 0.2876, 0.8217], ["O", 0.3046, 0.638, 0.6352], ["O", 0.2863, 0.0662, 0.9456], ["O", 0.1293, 0.6143, 0.9739], ["O", 0.0742, 0.7766, 0.6441], ["O", 0.5484, 0.8669, 0.6759], ["Zr", 0.8824, 0.9992, 0.8952], ["Zr", 0.3798, 0.5949, 0.5681], ["Zr", 0.526, 0.4803, 0.7486], ["O", 0.2872, 0.1401, 0.5796], ["O", 0.4543, 0.1264, 0.7986], ["O", 0.3832, 0.7647, 0.8424], ["Zr", 0.1673, 0.9724, 0.8833], ["O", 0.4593, 0.4603, 0.6081], ["O", 0.476, 0.0403, 0.5146], ["O", 0.7741, 0.9702, 0.9457], ["O", 0.9698, 0.4538, 0.7656], ["Zr", 0.0689, 0.4925, 0.5602], ["Zr", 0.8563, 0.5732, 0.7346], ["O", 0.5893, 0.1063, 0.9776], ["O", 0.4093, 0.0814, 0.7149], ["Zr", 0.7936, 0.3265, 0.8694]]}, "definitions": "The barrier for holes is the channel's valence edge less the insulator's, and that for electrons is the insulator's conduction edge less the channel's. By our own rule, the glass's valence edge passes over one filled level for every 20 anions, which in oxides usually puts it 0.2 to 0.7 eV under the highest, and with nitrogen can put it further. Its conduction edge passes over up to as many empty levels that are spread over fewer than ten atoms.", "run_times": ["r²SCAN and HSE06 on the channel's crystal in our DFT code (8 atoms): 44 s on 16 vCPUs (Intel Xeon).", "melt, quench and vibrations of the glass with PET-MAD, 6 runs (99 atoms): 888 to 1,535 s each on 4 vCPUs (AMD EPYC, Intel Xeon).", "r²SCAN relaxation of the glass in our DFT code, 6 runs (99 atoms): 70 to 394 s each on 16 vCPUs (AMD EPYC, Intel Xeon).", "levels of the glass in our DFT code, once with HSE06 and twice with dielectric-dependent PBE0, 6 runs (99 atoms): 195 to 486 s each on 16 vCPUs (AMD EPYC, Intel Xeon).", "melt and quench of the insulator on the channel with PET-MAD, 4 runs (227 atoms): 944 to 1,357 s each on 16 vCPUs (AMD EPYC).", "r²SCAN dynamics of the stack in our DFT code, 156 runs (227 atoms): 707 to 5,209 s each on 16 vCPUs (AMD EPYC, Intel Xeon).", "r²SCAN relaxation of the stack in our DFT code, 8 runs (227 atoms): 217 to 383 s each on 16 vCPUs (AMD EPYC, Intel Xeon)."]}